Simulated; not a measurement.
{"formula": "MgAlVO4", "space_group": "Imma", "property": "magnetocrystalline anisotropy and orbital moments", "method": {"name": "r²SCAN with spin–orbit coupling, in the projected form, by second variation, without the spins' canting", "program": "dft", "known_error": "Our tests hardly cover such a crystal, and so don't give its error. r²SCAN has no unique form for spins that can tilt. On 60 random magnets with small cells, in the DFT code but with older PAW data and coarser k-meshes, the spin–orbit part in its multicollinear form, which we trust less, differed from the projected form's by a median of 21%, and had the other sign for 6."}, "notes": ["These values belong to the calculated collinear order, which may well not be the real one, and another order would have others.", "Spin–orbit coupling is added to the collinear state by second variation. In r²SCAN the spin moments within atomic spheres are V ±1.47 μB. This calculation leaves out the U, so its moments and gap differ from the ground state's. Without spin–orbit coupling, and on a rough k-mesh, the gap is about 0.8 eV.", "The anisotropy is for 0 K, and includes the dipolar energy. We haven't tested the orbital moments against measurements.", "The remaining notes are on the crystal's structure and ground state.", "In our tests on oxides, the gap in r²SCAN with a U missed measured ones by 0.5 eV on average, and was about as often too wide as too narrow.", "r²SCAN+U can choose the wrong magnetic order, or give one to a crystal that really has none."], "caution": "Some of these results are doubtful; see the notes after them.", "values": {"anisotropy_constant_MJ_per_m3": 0.075, "anisotropy_energy_meV_per_magnetic_atom": 0.032, "easy_axis": "[−0.02 0 1]", "hard_axis": "[1 0 0.01]", "direction_is_clear_of_the_known_error": false, "orbital_moments_μB": {"spins along [−0.02 0 1]": {"V": -0.037}, "spins along b": {"V": -0.027}}}, "structure": {"cell": {"a": 5.832, "b": 5.8, "c": 8.196}, "sites": [["Mg", "4c", 0.25, 0.25, 0.25], ["Al", "4e", 0, 0.25, 0.6307], ["V", "4a", 0, 0, 0], ["O", "8h", 0, 0.0009, 0.2417], ["O", "8i", 0.2488, 0.25, 0.9982]], "relaxed_in": "r²SCAN+U (U = 1 eV on V)", "starting_structure": "a calculated one from the Alexandria database"}, "ground_state": {"method": "r²SCAN+U", "program": "dft", "energy_above_hull_meV_per_atom": 27, "magnetic_order": "antiferromagnetic"}, "notes_on_the_results": {"notes": ["In the calculated order, spins are opposed in all of the V–V pairs at 2.90 Å. The real crystal's pattern can be another.", "These values may be far off, even in sign, since it is an insulator whose V has 2 of one spin's d orbitals, and none of the other's, over 80% full.", "The easiest direction comes out as [−0.02 0 1]. Spins along b cost 0.0323 meV per magnetic atom more, and along [1 0 0.01], the hardest, 0.1427. The barrier between the first two is K = 0.075 MJ/m³. K is less than semilocal functionals usually miss by in an insulator, so which direction is easier isn't settled. The order has less symmetry than the crystal, and this is for the domain whose spins are reversed by the shortest step along [1 1 −1] and kept by that along [111].", "In meV per magnetic atom, the energy along b less that along [−0.02 0 1] is made of +0.0108 from spin–orbit coupling in second variation and +0.0215 from the dipolar fields between the atoms (without a sample's shape). Half the change in each element's spin–orbit energy is Mg +0.0000, Al +0.0000, V +0.0083, O +0.0025. That splits what two elements cause together equally between them, and would add up to the first part if second order were exact.", "Orbital moments are means over a site's atoms, projected on orthogonalised (Löwdin) atomic orbitals, in second variation, and positive where parallel to the atom's spin.", "The dipolar part is summed over the spin density of the run without spin–orbit coupling. It leaves out each atom's field on itself, taking an atom to be all the points that lie nearest to it. With touching spheres as the atoms, it would be +0.0177 meV per magnetic atom, in place of +0.0215.", "In its projected form, r²SCAN sees the spin density only along the direction that is being tested, so a tilt of the spins away from that direction has no exchange field. Symmetry lets the spins cant when they lie along some of these directions. The projected form leaves out the energy of that canting, which can exceed the whole anisotropy, and reverse its sign. Second variation in the multicollinear form, which includes canting but can also give an ion a false anisotropy, above all one of spin ½, would make the whole energy along b less that along [−0.02 0 1] +0.0085 meV per magnetic atom, in place of +0.0323.", "The finest k-mesh has 512 points, with a smearing of 0.05 eV. The directions are compared by their free energies at that smearing. The PAW data and the cutoff, of 594 eV, are the defaults of the DFT code."]}, "run_times": {"this_property": ["r²SCAN single point, 2 runs (28 atoms, spin-polarised): 36 s (32 k-points) and 36 s (64 k-points) on 4 vCPUs (Intel Xeon).", "NumPy and SciPy, dipolar sum over the spin density: 23 s on 4 vCPUs (Intel Xeon).", "r²SCAN single point with force-theorem magnetic anisotropy, continued from the converged state, 3 runs (28 atoms, 64 k-points, spin-polarised): from 2.3 min to 11 min (512-point k-mesh for the non-self-consistent bands) on 4 vCPUs (Intel Xeon), summing to 22 min.", "Together these used 94 vCPU-minutes."]}}